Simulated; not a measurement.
{"formula": "LaAl8", "space_group": "I4/mmm", "property": "optical response and colour of a metal", "method": {"name": "r²SCAN", "program": "dft", "known_error": "In our tests on 21 metals, its reflectance near 633 nm missed the measured one by 4 percentage points in the median, but by 19 to 28 in copper, TiN and AuAl₂, and in an earlier test by 38 in VN."}, "notes": ["The spectrum is that of independent particles, without local fields or spin–orbit coupling. The free electrons' damping isn't calculated, but taken as 0.1 eV. The transitions between bands are smeared by 0.1 eV, and their lifetimes, which would smooth peaks and dips, are left out.", "A reflectance is a flat surface's at normal incidence, and the colour is that of its mirror reflection in daylight. They and ε are means over polarisations. The film is free-standing and has that mean ε, and the sunlight is AM1.5G. The sphere is far smaller than the wavelength, and a value for a range is a mean over photon energy.", "r²SCAN misplaces the f levels of La, so the transitions from or to them are unreliable.", "The lowest plasmon is taken as the first energy at which ε₁ rises through zero with an ε₂ under 2, or under 5 if that zero is sharp. The strongest peak of energy loss can lie far higher. Over 8 eV ε₁ often grazes zero, so the plasmon can be many eV wide, and another zero could have counted. Its energy hasn't been tested against measurement."], "values": {"unscreened_plasma_energy_of_free_electrons_eV": 6.45, "least_unscreened_plasma_energy_over_polarisations_eV": 6.21, "polarisation_of_plasmon_and_onset": "none, as they are those of the mean ε", "lowest_plasmon_eV": 14.37, "interband_onset_eV": null, "reflectance_percent": {"450 nm": 78, "550 nm": 76, "633 nm": 78, "650 nm": 79}, "permittivity_at_633_nm": {"ε1": -29, "ε2": 31}, "interband_ε2": {"0.5 eV": 161, "0.75 eV": 80, "1 eV": 82, "1.25 eV": 65, "1.5 eV": 52, "2 eV": 29, "3 eV": 14, "5 eV": 3.8}, "plasmonic_quality_−ε1/ε2_at_633_nm": 0.92, "colour_CIELAB": {"L*": 90, "a*": 1, "b*": -1, "C*": 1}, "sunlight_absorbed_by_an_opaque_piece_percent": 20, "daylight_through_a_10_nm_film_percent": 11, "width_of_hyperbolic_range_eV": 0.0, "absorption_of_a_small_sphere_in_water_um2_per_um3": {"400 to 700 nm": 6.8, "700 to 1350 nm": 1.8}, "mean_interband_ε2_from_800_to_2500_nm": 80}, "structure": {"cell": {"a": 8.903, "c": 4.285}, "sites": [["La", "2a", 0, 0, 0], ["Al", "8h", 0.3134, 0.3134, 0], ["Al", "8i", 0.3501, 0, 0]], "relaxed_in": "r²SCAN", "starting_structure": "a guess, made by putting other elements into a known structure and scaling its cell"}, "ground_state": {"method": "r²SCAN", "program": "dft", "energy_above_hull_meV_per_atom": 154, "magnetic_order": "none"}, "notes_on_the_results": {"notes": ["The free electrons' plasma energy is 6.45 eV (6.2 across c and 6.9 along c). With the transitions between bands, the lowest plasmon lies at 14.37 eV, where the mean ε₁ rises through zero and ε₂, with the free electrons' part, is 0.09.", "The mean ε₂ of the transitions between bands is already over 1 at 0.3 eV, the lowest energy that is looked at, so no onset is given. A clear window, in which it stays under 1 just above the plasmon, is looked for only where the plasmon lies under 5 eV.", "At 633 nm, depending on the polarisation, it reflects 77% across c and 81% along c, a contrast of 4 points.", "The absorption of a small sphere of it in water has no strong, clear peak between 0.5 and 5 eV, but rises to 54 μm² per μm³ by 5 eV. The sphere's plasmon needs ε₁ near −3.5 and a small ε₂."]}, "run_times": {"this_property": ["r²SCAN single point with independent-particle optics (9 atoms, 360 k-points, 81 bands, k·p interpolation between the k-points): 21 s on 4 vCPUs (AMD EPYC)."]}}